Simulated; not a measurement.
{"series": "Loss of OH from Zr(OH)ₙ(NMe2)₄₋ₙ as a radical, in the gas", "what_changes": "the number of OH ligands, n", "about": "These values are gathered from the members' own records, and the series may have further members that aren't given here. A pair of members is compared in the methods that have both. The methods disagree on it if two put it in opposite orders, each by more than any stated margin, and it's otherwise too close to tell if one is within that margin. Signs are counted likewise. A percentage is null where the mean size is within the margin. Agreement between methods doesn't show that they're right.", "quantities": [{"quantity": "the reaction's enthalpy at 298 K, in kJ/mol", "methods_and_checks": ["Single points, in Gaussian bases, on PBE0-D3(BJ) structures, with shared vibrational and spin–orbit terms. CCSD(T) is in a triple-zeta basis, with MP2's correction to quadruple zeta. A member may never have been made. The check that follows covers only the members that are marked as within it. On 30 measured transition metals' bond enthalpies (nearly all to F, Cl or methyl, and none of them to Zr or Hf), ωB97M-V is off by a mean of 18 kJ/mol (4.8%), and passes the marks that were set beforehand."], "members": [{"member": "Zr(NMe2)3(OH)", "ωB97M-V": 534.5, "PBE0-D3(BJ)": 512.4, "r²SCAN-D4": 513.5, "ωB97M(2)": 532.6, "CCSD(T)": 528.6}, {"member": "Zr(NMe2)2(OH)2", "ωB97M-V": 526.9, "PBE0-D3(BJ)": 505.5, "r²SCAN-D4": 505.4, "ωB97M(2)": 524.2, "CCSD(T)": 521.1}, {"member": "Zr(NMe2)(OH)3", "ωB97M-V": 518.7, "PBE0-D3(BJ)": 501.4, "r²SCAN-D4": 501.8, "ωB97M(2)": 516.5, "CCSD(T)": 514.9}, {"member": "Zr(OH)4", "ωB97M-V": 519.2, "PBE0-D3(BJ)": 504.3, "r²SCAN-D4": 506.3, "ωB97M(2)": 517.5, "CCSD(T)": 517.1}], "agreement": {"margin": 4.0, "all methods": {"on_each_member's_sign": {"agree": 4, "disagree": 0}, "on_each_pair's_order": {"agree": 3, "disagree": 0, "too_close_to_tell": 3}}, "PBE0-D3(BJ) against ωB97M-V": {"on_each_member's_sign": {"agree": 4, "disagree": 0}, "on_each_pair's_order": {"agree": 4, "disagree": 0, "too_close_to_tell": 2}, "mean_difference": -18.9, "mean_absolute_difference_as_percent_of_the_mean_size": 3.6, "mean_absolute_difference_in_changes_between_members_as_percent_of_their_mean_size": 46.6}, "r²SCAN-D4 against ωB97M-V": {"on_each_member's_sign": {"agree": 4, "disagree": 0}, "on_each_pair's_order": {"agree": 3, "disagree": 0, "too_close_to_tell": 3}, "mean_difference": -18.1, "mean_absolute_difference_as_percent_of_the_mean_size": 3.4, "mean_absolute_difference_in_changes_between_members_as_percent_of_their_mean_size": 54.3}, "ωB97M(2) against ωB97M-V": {"on_each_member's_sign": {"agree": 4, "disagree": 0}, "on_each_pair's_order": {"agree": 5, "disagree": 0, "too_close_to_tell": 1}, "mean_difference": -2.12, "mean_absolute_difference_as_percent_of_the_mean_size": 0.4, "mean_absolute_difference_in_changes_between_members_as_percent_of_their_mean_size": 6.0}, "CCSD(T) against ωB97M-V": {"on_each_member's_sign": {"agree": 4, "disagree": 0}, "on_each_pair's_order": {"agree": 4, "disagree": 0, "too_close_to_tell": 2}, "mean_difference": -4.4, "mean_absolute_difference_as_percent_of_the_mean_size": 0.8, "mean_absolute_difference_in_changes_between_members_as_percent_of_their_mean_size": 24.3}}}, {"quantity": "the length of the bond that breaks, in Å", "methods_and_checks": ["Relaxed in PBE0-D3(BJ), in the DFT code. On 33 measured gas-phase bond lengths, PBE0-D3(BJ) is off by a mean of 0.009 Å (0.5%), and passes the marks that were set beforehand."], "members": [{"member": "Zr(NMe2)3(OH)", "PBE0-D3(BJ)": 1.956}, {"member": "Zr(NMe2)2(OH)2", "PBE0-D3(BJ)": 1.946}, {"member": "Zr(NMe2)(OH)3", "PBE0-D3(BJ)": 1.947}, {"member": "Zr(OH)4", "PBE0-D3(BJ)": 1.932}]}]}